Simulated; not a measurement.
{"formula": "Ti3Nb", "space_group": "P6_3/mmc", "property": "orbital make-up of the electronic states", "method": {"name": "r²SCAN, with Löwdin's projections of the states", "program": "our DFT code", "known_error": "In our tests on 61 crystals, our DFT code and VASP agreed within 0.05 eV on a centre and 1 point on a share nine times in ten, but another choice of orbitals often changes a share by 10 to 60% of itself, and typically moves a centre by 0.1 eV, or by 0.3 for an early metal's d and 0.7 for a metal's p."}, "notes": ["Our DFT code projects the states on free atoms' orbitals, made orthogonal by Löwdin's method, and our own script averages over energy, so counts and shares are approximate.", "A shell's centre is the mean energy of the middle 80% of its filled states, over all its element's atoms, and its marks are the means around their 10% and 90% points. Its count includes its share of the bonds, so a formally empty shell has one too.", "Energies are from the Fermi level, and states are counted down to −17 eV. A shell may have gaps between its marks, so its centre is a mean and needn't be a level. Weight in a distant band can pull a mark far out, and the centre too.", "Densities of states are of both spins, and are converged to about 5%, except beside narrow peaks and in dips. Those at the Fermi level are averaged over about 0.1 eV, so beside a steep edge they take in its tail.", "The rest of the states lies in shells that aren't named, such as most elements' outer s, or in no orbital, as between the atoms. Most metals' empty p shells aren't projected on, so their neighbours' counts and shares take in part of that weight."], "caution": "The crystal's structure or ground state is in some doubt; see the notes after the results.", "structure": {"cell": {"a": 5.835, "c": 4.76}, "sites": [["Ti", "6h", 0.8338, 0.6676, 0.25], ["Nb", "2c", "1/3", "2/3", 0.25]], "relaxed_in": "r²SCAN", "starting_structure": "a calculated one from the Open Quantum Materials Database"}, "values": {"filled_shells": {"Ti 3d": {"electrons_per_atom": 2.9, "centre_eV": -1.54, "lower_mark_eV": -2.9, "upper_mark_eV": -0.3}, "Nb 4d": {"electrons_per_atom": 4.6, "centre_eV": -1.88, "lower_mark_eV": -3.2, "upper_mark_eV": -0.7}}, "states_at_the_fermi_level_per_eV_per_atom": 1.66, "mean_states_per_eV_per_atom_in_ranges_from_the_fermi_level": {"−1.5 to 0 eV": 1.17, "−0.3 to 0 eV": 1.04, "0 to 0.3 eV": 1.85, "0 to 1.5 eV": 1.81}, "shares_at_the_fermi_level_percent": {"Ti 3d": 72, "Nb 4d": 19, "the rest": 8}, "states_at_the_fermi_level_per_eV_per_atom_of_its_element": {"Ti 3d": 1.6, "Nb 4d": 1.29}}, "ground_state": {"method": "r²SCAN", "program": "our DFT code", "energy_above_hull_meV_per_atom": 94, "magnetic_order": "none"}, "notes_on_the_results": {"notes": ["Within 1.5 eV of the Fermi level the density of states, per eV and atom and averaged over about 0.1 eV, is highest (1.99) at +0.65 eV. Within 1.5 eV of the Fermi level it is lowest (0.58) at −0.60 eV.", "The remaining notes are on the crystal's structure and ground state.", "Another structure of this formula, one from the Materials Project in space group Amm2, lies 26 meV per atom below the crystal."]}, "run_times": {"this_property": ["Our DFT code, r²SCAN single point with density of states (8 atoms, 392 k-points, 2,366-point k-mesh for the density of states): 58 s on 4 vCPUs (Intel Xeon)."]}}